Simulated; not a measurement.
{"formula": "Na3Zn2PdO6", "space_group": "C2/m", "property": "orbital make-up of the electronic states", "method": {"name": "r²SCAN, with Löwdin's projections of the states", "program": "our DFT code", "known_error": "In our tests on 61 crystals, our DFT code and VASP agreed within 0.05 eV on a centre and 1 point on a share nine times in ten, but another choice of orbitals often changes a share by 10 to 60% of itself, and typically moves a centre by 0.1 eV, or by 0.3 for an early metal's d and 0.7 for a metal's p."}, "notes": ["Our DFT code projects the states on free atoms' orbitals, made orthogonal by Löwdin's method, and our own script averages over energy, so counts and shares are approximate.", "A shell's centre is the mean energy of the middle 80% of its filled states, over all its element's atoms, and its marks are the means around their 10% and 90% points. Its count includes its share of the bonds, so a formally empty shell has one too.", "What a shell has below the lowest energy that is counted, as in the 2s bands of N, O and F, is left out, so its count can be short.", "In our tests against measurement (in arXiv:1505.05245 and arXiv:2007.11150), r²SCAN put the d states of Zn and Cd 1.6 to 3.2 eV too high.", "Energies are from the Fermi level, and states are counted down to −12 eV, or −17 for Zn 3d. A shell may have gaps between its marks, so its centre is a mean and needn't be a level. Weight in a distant band can pull a mark far out, and the centre too.", "Densities of states are of both spins, and are converged to about 5%, except beside narrow peaks and in dips. Those at the Fermi level are averaged over about 0.1 eV, so beside a steep edge they take in its tail.", "The rest of the states lies in shells that aren't named, such as most elements' outer s, or in no orbital, as between the atoms. Most metals' empty p shells aren't projected on, so their neighbours' counts and shares take in part of that weight.", "The remaining notes are on the crystal's structure and ground state.", "Without a U, r²SCAN can turn an insulating oxide or halide with moments into a metal.", "r²SCAN can give a metal moments that are too large, or that the real one lacks, and can choose the wrong order."], "values": {"filled_shells": {"Zn 3d": {"electrons_per_atom": 9.9, "centre_eV": -4.61, "lower_mark_eV": -5.5, "upper_mark_eV": -2.5}, "Pd 4d": {"electrons_per_atom": 7.8, "centre_eV": -3.87, "lower_mark_eV": -5.8, "upper_mark_eV": -0.8}, "O 2p": {"electrons_per_atom": 5.1, "centre_eV": -2.5, "lower_mark_eV": -5.4, "upper_mark_eV": -0.4}}, "states_at_the_fermi_level_per_eV_per_atom": 0.61, "mean_states_per_eV_per_atom_in_ranges_from_the_fermi_level": {"−1.5 to 0 eV": 0.78, "−0.3 to 0 eV": 0.79, "0 to 0.3 eV": 0.28, "0 to 1.5 eV": 0.055}, "shares_at_the_fermi_level_percent": {"O 2p": 74, "Pd 4d": 12, "Zn 3d": 11, "the rest": 3}, "states_at_the_fermi_level_per_eV_per_atom_of_its_element": {"Zn 3d": 0.41, "Pd 4d": 0.84, "O 2p": 0.9}}, "structure": {"cell": {"a": 5.321, "b": 9.208, "c": 5.542, "beta": 108.84}, "sites": [["Na", "2a", 0, 0, 0], ["Na", "4g", 0, 0.3302, 0], ["Zn", "4h", 0, 0.1669, 0.5], ["Pd", "2d", 0, 0.5, 0.5], ["O", "4i", 0.2492, 0, 0.7037], ["O", "8j", 0.2279, 0.3401, 0.7056]], "relaxed_in": "r²SCAN", "starting_structure": "a calculated one from the Alexandria database"}, "ground_state": {"method": "r²SCAN", "program": "our DFT code", "energy_above_hull_meV_per_atom": 18, "magnetic_order": "ferromagnetic", "kind_of_order_is_decided_in_this_method": false}, "notes_on_the_results": {"notes": ["Within 1.5 eV of the Fermi level the density of states, per eV and atom and averaged over about 0.1 eV, is highest (1.14) at −0.30 eV. It stays above half of that from −1.78 to +0.03 eV, which reaches beyond those 1.5 eV. Within 1.5 eV of the Fermi level it is lowest (0.000) at +1.25 eV.", "The remaining notes are on the crystal's structure and ground state.", "The ground state's Fermi level lies about 0.3 eV below a gap of about 1.9 eV, with 1 hole between them for every 12 atoms."]}, "run_times": {"this_property": ["Our DFT code, r²SCAN single point with density of states (12 atoms, 448 k-points, 2,925-point k-mesh for the density of states, spin-polarised): 2.2 min on 16 vCPUs (Intel Xeon)."]}}